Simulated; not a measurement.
{"film": "amorphous Ga–Zn oxide (Ga:Zn = 5:1)", "defect": "two added H, from a split H₂", "method": "Plane-wave PAW DFT in VASP 6.6.1, with the potentials In_d, Ga_d_GW, Zn, O and H, at 450 eV, in a periodic amorphous cell of about 72 metal atoms, made self-consistent at the one k-point (¼, ¼, ¼). Each run begins with a rough one in PBEsol, which in a charged cell gives a BRMIX warning, as it starts from neutral atoms. Every run is a single point at a structure that r²SCAN relaxed in our DFT code, in a cell that a learned potential had quenched. A defect's structure is a minimum from a search about one site. It needn't be the lowest there, nor its charge the stable one. The cell has one defect for about 100 O, and a uniform background cancels any charge. Its O are matched to the perfect film's by the least movement, which also names any vacant site, and a distance from the defect is from the nearest of that site and its H. r²SCAN and LAK are meta-GGAs, and HSE06 is a screened hybrid. A quadrupole coupling, as NMR sees it, is C_Q = eQV_zz/h, where V_zz is the largest principal value in size of the electric field gradient at the nucleus, with the atoms at rest and no spin. η is that tensor's asymmetry, from 0 to 1, and near 1 the sign of C_Q means little. Q is 2.85783 for ²H, −25.58 for ¹⁷O, 772 for ¹¹⁵In, 107 for ⁷¹Ga and 122 for ⁶⁷Zn, in mb (Pyykkö, Mol. Phys. 116, 1328, 2018), the last good to 8%. The cores are frozen, so their polarisation is left out. The atoms described are any H, any hydroxyl's O, the nearest metal to any H on metal and, where electrons are trapped, the nearby metal or pair of metals whose spheres gain most s electrons in r²SCAN. Beside an H, those must also match the metals that hold the electrons in our DFT code. If that leaves no O or no metal, the most changed one is added, which is that within 4 Å whose 1s level the defect moves most, up or down. In, Ga and Zn count as bonded to O within 2.65, 2.35 and 2.5 Å, and to H within 2.45, 2.2 and 2.25, and H to O within 1.3.", "film's_making": "The film is modelled by 8 cubic, periodic and stoichiometric cells of 174 atoms, with no surface and no hydrogen of their own. A learned potential cooled each from a melt, at 10 K/ps from 1,900 to 700 K, at no pressure. r²SCAN relaxed the cells to zero pressure, though a cube keeps a shear stress of about 1 GPa, and aged them: it put a vacancy (neutral, and +2) or a proton at each O, or a hydride beside each metal atom, relaxed, undid that and relaxed again, and kept any form that was over 0.04 eV lower with no O–O or metal–metal bond. A wider search can still find lower ones. A sputtered or ALD film isn't made so, and its structure may differ.", "known_errors": "Against PySCF's r²SCAN with all electrons in 11 small molecules, the gradients at In, Ga and Zn were on average 10 to 12% too small with the usual potentials, and 2 to 4% with semicore ones, which free the next s and p shells. With either they were about 4% too small at O, and 3% too large at H. In four cells of amorphous InGaZnO₄, semicore potentials raised In's by 10%, Ga's by 9% and Zn's by 4%. No value here is corrected for that. In five defects' cells with the usual potentials, a cutoff of 600 eV or four k-points moved an element's in r²SCAN by under 1% on average. No larger cell was tried, and no second code has repeated a film.", "lab_check": "Against seven measured couplings of Zn, Ga and O in crystalline oxides and hydroxides, r²SCAN's median miss was 20%, which misses our bar of 15%, LAK's 20% and HSE06's 18%. r²SCAN's were 20 to 26% too small at three Ga, 43% at the one Zn, and up to 17% too large at three O. With semicore potentials, which we tried afterwards, its median miss was 18%. We found none at In or H, or in a film.", "series": "Quadrupole couplings: split H₂ molecules in amorphous Ga–Zn oxide (Ga:Zn = 5:1)", "cell": {"name": "cell 2, site 107", "atoms_with_no_defect": "Ga60 Zn12 O102", "side_Å": 12.89, "film's_density_g/cm³": 5.2}, "charge": "0", "hydrogen_is": "one H on metal and a hydroxyl", "atoms_within_4_Å_of_the_defect_or_described_below,_by_their_numbers_in_this_cell,_xyz_in_Å": "H 174: 0.00 0.00 0.00; H 175: 1.50 -0.23 -0.19; O 104: 2.34 0.08 -0.59; Ga 41: -1.00 0.66 -1.07; Ga 27: 1.95 1.53 -1.70; Ga 42: 4.00 -0.52 0.14; O 126: -1.94 1.66 0.30; O 102: -1.24 -0.92 -2.10; O 138: 0.18 1.88 -1.97; Zn 64: -1.11 -2.39 -0.81; O 107: 1.09 -1.25 2.43; O 108: 0.93 2.20 1.59; O 169: 0.56 -2.93 0.10; O 140: -2.46 -1.52 0.49; Ga 47: -0.81 2.60 1.36; O 92: 3.92 -2.30 -0.24; O 134: 4.14 -0.13 1.88; O 154: 2.72 2.94 -0.77; Ga 18: 1.13 -3.02 1.84; Ga 38: 2.95 -1.13 2.95; O 133: -2.74 1.23 -1.99; Ga 8: 2.44 3.14 0.99; O 171: 2.90 1.52 -3.26; O 157: 5.24 0.34 -0.87; Ga 5: 1.61 -4.09 -0.89; O 164: 2.95 -2.95 2.26; O 167: 2.58 -3.38 -2.35; Ga 14: 4.17 -2.49 -2.07", "nuclei": [{"nucleus": "²H of atom 174", "is": "an H on metal", "neighbours_(and_how_many_O_each_metal_has)": "Ga at 1.60 Å (4 O); nearest O at 2.42 and 2.57 Å; H at 1.53 Å", "C_Q_MHz": {"r²SCAN": 0.066, "LAK": 0.068, "HSE06": 0.067}, "η": {"r²SCAN": 0.14, "LAK": 0.13, "HSE06": 0.14}}, {"nucleus": "²H of atom 175", "is": "a hydroxyl's H", "neighbours_(and_how_many_O_each_metal_has)": "nearest O at 0.988 and 2.84 Å; its O has Ga at 1.87 Å (4 O), Ga at 1.91 Å (4 O); H at 1.53 Å", "C_Q_MHz": {"r²SCAN": 0.234, "LAK": 0.232, "HSE06": 0.235}, "η": {"r²SCAN": 0.12, "LAK": 0.12, "HSE06": 0.12}}, {"nucleus": "¹⁷O of atom 104", "is": "a hydroxyl's O", "neighbours_(and_how_many_O_each_metal_has)": "Ga at 1.87 Å (4 O), Ga at 1.91 Å (4 O); H at 0.988 Å", "from_the_defect_Å": 0.99, "in_the_perfect_film": "Ga at 1.77 Å (4 O), Ga at 1.79 Å (4 O)", "moved_from_there_Å": 0.21, "in_the_perfect_film_in_r²SCAN": {"C_Q_MHz": -5.08, "η": 0.83}, "C_Q_MHz": {"r²SCAN": 7.6, "LAK": 7.28, "HSE06": 7.78}, "η": {"r²SCAN": 0.46, "LAK": 0.54, "HSE06": 0.44}}, {"nucleus": "⁷¹Ga of atom 41", "is": "the nearest metal to an H on metal", "neighbours": "O at 1.90, 1.92, 1.94 and 2.05 Å; H at 1.60 Å; nearest metal Ga at 2.80 Å", "from_the_defect_Å": 1.6, "in_the_perfect_film": "O at 1.81, 1.83, 1.87 and 1.89 Å; nearest metal Ga at 2.71 Å", "moved_from_there_Å": 0.28, "in_the_perfect_film_in_r²SCAN": {"C_Q_MHz": 30.4, "η": 0.34}, "C_Q_MHz": {"r²SCAN": 20.0, "LAK": 19.9, "HSE06": 20.5}, "η": {"r²SCAN": 0.62, "LAK": 0.62, "HSE06": 0.62}}], "other_atoms_within_4_Å": {"columns": "the atom (and its neighbours), its distance from the defect in Å, C_Q in MHz in the perfect film in r²SCAN, the same here in r²SCAN, LAK and HSE06, and η here in r²SCAN", "rows": ["Ga 27 (4 O) 2.37 -20.5 11.8 11.8 12.4 0.49", "Ga 42 (4 O) 2.54 -14.8 19.3 19.5 20.3 0.31", "O 126 (Ga3) 2.57 4.41 4.26 3.90 4.45 0.78", "O 102 (Ga2Zn) 2.61 5.44 3.76 3.52 3.88 0.68", "O 138 (Ga2Zn) 2.72 5.61 5.62 5.21 5.84 0.12", "Zn 64 (4 O) 2.76 -16.3 -12.6 -12.8 -12.9 0.97", "O 107 (Ga3) 2.84 4.59 3.13 2.89 3.24 0.23", "O 108 (Ga3) 2.87 5.15 5.13 4.77 5.30 0.12", "O 169 (Ga2Zn) 2.87 5.63 6.00 5.62 6.18 0.41", "O 140 (Ga2Zn) 2.93 4.19 4.37 4.11 4.46 0.65", "Ga 47 (4 O) 3.05 14.2 13.7 13.7 14.2 0.89", "O 92 (Ga3) 3.19 5.59 5.85 5.47 6.03 0.26", "O 134 (Ga2Zn) 3.36 5.04 5.16 4.87 5.31 0.12", "O 154 (Ga2Zn) 3.44 5.12 5.46 5.00 5.68 0.43", "Ga 18 (4 O, was 5 O) 3.47 11.4 16.4 16.5 17.1 0.41", "Ga 38 (5 O) 3.57 -24.2 13.9 13.8 14.2 0.92", "O 133 (Ga4) 3.60 2.22 3.40 3.23 3.52 0.58", "Ga 8 (4 O) 3.70 -24.7 23.7 23.7 24.8 0.79", "O 171 (Ga2Zn) 3.81 5.04 5.07 4.76 5.25 0.46", "O 157 (Ga2Zn) 3.85 5.52 5.59 5.17 5.80 0.40", "Ga 5 (4 O) 3.93 -23.0 21.8 21.8 22.4 0.79", "O 164 (Ga3, was Ga4) 3.94 2.76 4.25 4.01 4.42 0.09", "O 167 (Ga3) 3.97 5.34 5.21 4.77 5.43 0.65", "Ga 14 (4 O) 3.97 26.9 29.9 29.9 30.7 0.22"]}, "run_times": ["r²SCAN ground state, with core levels and field gradients, in VASP, 2 runs (174 to 176 atoms): 493 to 836 s each on 16 vCPUs (AMD EPYC, Intel Xeon).", "LAK ground state, with core levels and field gradients, in VASP (176 atoms): 637 s on 16 vCPUs (AMD EPYC).", "HSE06 ground state, with core levels and field gradients, in VASP (176 atoms): 4,224 s on 16 vCPUs (AMD EPYC)."]}